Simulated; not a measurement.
{"formula": "SmGdO2Cl2", "space_group": "P4mm", "property": "effective masses", "method": {"name": "r²SCAN without spin–orbit coupling or phonons, as the bare bands' conductivity masses, averaged over each edge's carriers at 300 K", "program": "Our DFT code and BoltzTraP2 26.3.1"}, "notes": ["A carrier's mass is the harmonic mean over directions.", "The distance to the next band is the least at one k-point, among the states within 0.1 eV of the edge.", "Spin–orbit coupling on its heavy atoms can change the masses markedly.", "Real 4f levels, which are left out, can lie within the gap, and then take the place of a band edge.", "The moments are held in their order, which a real crystal may have lost at 300 K. Another order, even of nearly the same energy, can halve or double a heavy mass.", "Values are capped at 50 mₑ. A heavier mass is only rough, and the interpolation's noise can make it far too light.", "The remaining notes are on the crystal's structure and ground state.", "Sm is calculated as trivalent, with its 4f electrons held in the core, so their moment and levels are left out. Its PAW file is pslibrary's, regenerated with an added f projector that was set by agreement with VASP.", "Sm's empty 4f level may really lie below the conduction band, and narrow the gap.", "The gap in r²SCAN is usually too narrow, unless a real 4f level lies inside it.", "r²SCAN can choose the wrong magnetic order, or give one to a crystal that really has none."], "caution": "Some of these results are doubtful; see the notes after them.", "structure": {"cell": {"a": 3.961, "c": 6.749}, "sites": [["Sm", "1a", 0, 0, 0], ["Gd", "1b", 0.5, 0.5, 0.342], ["O", "2c", 0.5, 0, 0.1746], ["Cl", "1a", 0, 0, 0.5441], ["Cl", "1b", 0.5, 0.5, 0.8028]], "relaxed_in": "r²SCAN", "starting_structure": "a calculated one from the Open Quantum Materials Database"}, "values": {"electron_mass_mₑ": "over 50", "electron_masses_by_direction_mₑ": {"in the ab plane": "over 50", "along c": "over 50"}, "electron_density_of_states_mass_mₑ": 35, "effective_density_of_conduction_states_at_300_K_per_cm3": 5.2e+21, "distance_to_the_next_conduction_band_of_its_spin_eV": 0.0, "hole_mass_mₑ": 2.1, "hole_masses_by_direction_mₑ": {"in the ab plane": 1.6, "along c": 5.7}, "hole_density_of_states_mass_mₑ": 8.4, "effective_density_of_valence_states_at_300_K_per_cm3": 6.1e+20, "distance_to_the_next_valence_band_of_its_spin_eV": 0.0}, "ground_state": {"method": "r²SCAN", "program": "our DFT code", "energy_above_hull_meV_per_atom": 0, "magnetic_order_without_the_4f_moments_of_Sm": "antiferromagnetic"}, "notes_on_the_results": {"notes": ["Electrons: 91 mₑ in the ab plane and 89 along c, with a harmonic mean of 90. Their density-of-states mass, with all bands and valleys, is 35.0 mₑ. At the edge's own wavevector, the next band of its spin lies 0.07 eV higher. Among the states within 0.1 eV of the edge, that vertical distance falls to zero.", "Two bands of one spin meet at the valence top, to within 5 meV.", "The conduction bottom is probably gadolinium's empty 4f level, as it chiefly was in 161 of the 162 similar crystals with such heavy electrons whose edges we analysed. The electrons' masses then depend strongly on where that level falls, and in one repeat a second code's was nearly three times as heavy.", "The magnetic cell is twice as large as the crystal's primitive cell. That folds the bands, so the next band can be the same one, brought from another wavevector."], "on_the_method": {"known_error": "We have no test on magnets or on bands as narrow as its electrons', whose masses depend strongly on the functional, and whose real carriers often hop as small polarons."}}, "run_times": {"this_property": ["Our DFT code, r²SCAN single point with band energies, 6 runs (12 atoms, 192 k-points, spin-polarised): from 15 s (bands at 39 k-points) to 2.7 min (bands at 320 k-points) on 16 vCPUs, summing to 5.5 min.", "Our DFT code, r²SCAN single point with band energies (12 atoms, 192 k-points, bands at 1 k-point, spin-polarised): 52 s on 4 vCPUs (Intel Xeon).", "BoltzTraP2, band interpolation and Boltzmann transport (12 atoms, 26 bands, 597 irreducible k-points): 20 s on 4 vCPUs (AMD EPYC).", "Together these used 93 vCPU-minutes."]}}